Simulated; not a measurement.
{"title": "Selective deposition: HfCp₂Me₂ [bis(cyclopentadienyl)dimethylhafnium] on a layer of the inhibitor hexyne [3-hexyne] on bare Ru(0001)", "layer": {"each_molecule_binds_by": "hexyne → C₆H₉* + ½ H₂", "molecules_in_the_full_cell": 5, "molecules_per_nm2": 3.2, "note": "The layer is taken as given here, whether or not it would form and last at a process's temperature."}, "notation": "A star marks what is bound to the surface, and an inhibitor's group is written as its formula in square brackets.", "series": [{"series": "Selective deposition: HfCp₂Me₂ [bis(cyclopentadienyl)dimethylhafnium] on a layer of hexyne [3-hexyne] on each surface", "what_changes": "the surface"}, {"series": "Selective deposition: each precursor on a layer of hexyne [3-hexyne] on bare Ru(0001)", "what_changes": "the precursor"}, {"series": "Selective deposition: HfCp₂Me₂ [bis(cyclopentadienyl)dimethylhafnium] on a layer of each inhibitor on bare Ru(0001)", "what_changes": "the inhibitor"}], "method": {"slab": "The slab was cut from the bulk crystal, with 4 atomic layers. The lowest 2 are held at the bulk's places. Its pattern was then repeated in a wider cell. Learned potentials proposed the layer's packing. For this record DFT relaxed all but the 50 held atoms of the slab's 175 (Ru₁₀₀C₃₀H₄₅), in a periodic cell of 13.49 by 13.49 Å at 120° (1.57 nm²) that is 30 Å high. Those atoms and that height are the full layer's.", "dft": "Plane-wave PAW DFT, with a cutoff of 510 eV (around which the plane waves fade out), a 2×2 mesh of k-points shifted from Γ by 0.5 and 0.5 of a step, Gaussian smearing of 0.2 eV and a dipole correction. Each gas is one molecule in a box, at the same cutoff. Structures were converged on r²SCAN+rVV10's own forces, to 0.05 eV/Å, or at worst 0.1, unless a doubt says otherwise, by our optimiser, in which a learned potential only chooses the next point. Each energy is then a single point with a search for lower electronic states, magnetic ones included. The values in optB88-vdW and rev-vdW-DF2 are such single points on r²SCAN+rVV10's structures, and not those methods' own minima or saddles.", "search": "The structures were proposed by the potential PET-MAD (PET-MAD-S 1.6, learned from r²SCAN without spin), with D3(BJ) added. For binding, the whole precursor was dropped on the layer from up to 28 starts, and the lowest were briefly annealed with the layer. A reaction's own start counts as bound too, unless the potential's way in to it has a hump that would hinder it. A lower start behind such a hump is noted, or listed as a reaction if it binds by over 1.8 eV. Each search's energies count from the lowest, in DFT, of a few forms of the layer alone, among them any lower one that it had itself made. These reactions were searched, unless a note says otherwise: the sort that is fastest on the clean face and up to two others, at the roomiest places that the layer leaves, and the likeliest of a few sorts of attack on the inhibitor. For each, the precursor was lowered into the layer from up to 28 starts, held with its bonds half made, and annealed. The lowest structures were climbed to saddles, or scanned along those bonds. Where the top was low, the precursor was also drawn back out by stages, to look for a higher point on its way in. DFT then converged the best path's top and its products, but didn't follow the path between them. A saddle has a negative curvature in DFT along the reacting bonds, and may have soft unstable motions besides. Where none was reached, the top is a structure that springs held, without the springs' energy, which can lie above or below the true saddle. Where the way in has a top too, the values are for the one whose free energy at 500 K is estimated to be higher, and each rate takes whichever is higher by its own method and temperature. A second learned potential also annealed some of the best structures, and its structure is used where DFT found that clearly lower. A lower pose or path, or another reaction altogether, may exist.", "states": "All of these are r²SCAN+rVV10's, unless a key names another method. An atom's number is its place in the cell, and a bonded neighbour is any atom within about 1.3 times the sum of the covalent radii, which at a saddle can be a mere contact. Energies count from the surface before the step, with any arriving gas far away. The dipole is the whole cell's, and is positive where its positive end is on top. The room above a site is the mean distance to the inhibitors' nearest heavy atom from points 1.5, 3 and 4.5 Å above it, each counted up to 6 Å. Positions are those of the precursor and the atoms that hold it, with the vacuum along +z.", "rates": "Rates are by transition-state theory, from each named method's energies on r²SCAN+rVV10's structures, with a value for each temperature. The spread is the range of the methods' logarithms. rev-vdW-DF2 and optB88-vdW are close kin, so their agreement shows little. Gases are ideal, with their translation, rigid rotation, symmetry number and spin. Estimated vibrations come from a rule of ours, which turns a gas's rigid motions into soft vibrations and is fitted to calculated ones, so their prefactors are only typical ones. On 919 calculated states, most of them outside that fit, it misses the free energy's thermal part by 12% on average (about 13-fold in a rate at 280 °C), and by far more with bulky ligands, so it's shifted to match a like calculated state where there is one. For a bulky precursor that is bonded or reacting on an insulator's layer, that shift instead comes from fits of ours to how tightly its structure is held, made on about 4,000 calculated states. With each face left out in turn, they miss those states' thermal part by 5% on average (about threefold in a rate at 250 °C). They're less sure in the most crowded states, and at a top that is no saddle. On a conductor's layer the same fits are used, and are less sure, since they were made on insulators. They're corrected there by half of their mean miss on the clean face, for that precursor or else for others. Every site is taken to cover 0.2 nm², to match the calculated one, to ignore its neighbours and to trap each molecule that strikes it while it's empty. Desorption follows from that by detailed balance. “At once” marks a constant over kT/h, about 10¹³ s⁻¹, where this theory fails and no spread is given. A reaction's rate is how fast an unreacted site is converted for good, if that were its only reaction. A product can fall back until its by-product leaves, or until a further step uses it up, which is assumed to take a second. Only the time that a site spends unreacted is counted, so a rate can exceed that step's. An H atom that splits off an arriving molecule on a metal is assumed not to return. The rate includes the wait for a molecule, so it can't exceed the collisions, and methods that all reach that limit may still differ on the barrier. Tunnelling, other conformers and a weakly bound molecule's free gliding are left out, so the spread isn't the whole error. These are single steps on an ideal face, and not rates of growth."}, "known_errors": ["This method's transition states missed our check against measurements: r²SCAN+rVV10 put 18 of 19, mostly of small molecules on silicon and metals, lower against the gas than experiments do, and was off by 0.38 eV on average (76% of their mean size, or 3.7 decades in a rate at 250 °C), and rev-vdW-DF2 by 0.30 eV (59%). A second check judged r²SCAN+rVV10's mean errors by pass marks that we fixed beforehand. Its measurements are mostly of small molecules, and its desorptions mostly of weakly bound ones, near 200 K. The 55 free-energy barriers to desorption from metals were 22% off, mostly too high, which passes, but is no better than guessing one value for all (rev-vdW-DF2 was 30% off, mostly too low, and misses). Without Au and Ag r²SCAN+rVV10's error is 32%, which would miss. The 31 on bare oxides and graphite were 18% off, which passes (rev-vdW-DF2 was 29% off, and misses). The 20 prefactors of desorption were 1.5 decades off, mostly too high, which only just passes, but is no better than guessing one value for all. The 16 free-energy barriers to a first reaction on metals were 26% off, mostly too low, which misses (rev-vdW-DF2 was 26% off, mostly too low, and misses). The 14 free-energy barriers to a layer's decomposition on metals were 51% off, mostly too high, which misses, and is no better than guessing one value for all (rev-vdW-DF2 was 50% off, and misses). The worst was four times too high, in a perfect layer that left its fragments no free site, and 3 more layers gave no value. The 10 chances that a precursor reacts at a collision were 4.2 decades off, too high in 8, which misses, and is no better than guessing one value for all (rev-vdW-DF2 was 4.0 decades off, too high in 8, and misses). About half of those references are our estimates from the dose that saturates a face, whereas the calculation is for its best site. The 12 chances that H₂ or CH₄ reacts at a collision with a metal were 1.6 decades off, too high in 12, which passes (rev-vdW-DF2 was 1.0 decades off, too high in 10, and passes). The 43 full layers' densities were 27% off, which misses. On metals the outcome was right for 42 of 43 molecules that react on heating, and 18 of 27 that leave whole, which misses. Another 5 of its slowest cases hadn't ended. No rate was checked for a precursor of Mo, Ru or Hf, on a native oxide, or for any precursor on a layer.", "The layer is one packing in a small periodic cell, on an ideal slab, and a missing molecule repeats in every cell. A real layer has a range of gaps, and boundaries and dirt, and can spread aside to make room. A co-reactant can also change it, as by hydrolysing a silane's remaining ligands. So these numbers don't say whether a real film grows. No barrier in a layer has been checked against a measurement.", "Forty cases on layers were searched again, from another seed and with twice the effort. In r²SCAN+rVV10, 76 bound states moved by 0.06 eV on average (5% of the binding), and three were lower by 0.2 to 0.9 eV. 126 reactions' tops moved by 0.15 eV (13% of their mean distance from the gas's level): 12 were lower by 0.2 to 1.3 eV, and 14 higher by 0.2 to 1.0. So the fastest rate at 250 °C moved over a hundredfold on 17 of 75 faces. Both searches share their potentials and their rules for sites, and can miss the same path.", "Outside the rates, energies are electronic ones, extrapolated to no smearing, with no zero-point, thermal or entropy terms and no spin–orbit coupling. They hold for this slab and coverage, and the slab's size wasn't varied for this case.", "These are calculated steps on ideal slabs, and no forecast of whether or where a film grows, even where the methods agree. A rule that we built on such steps called 22 of 50 published cases of selective deposition rightly (44%), where always saying “no selectivity” gets 25."], "on_the_full_layer": {"the_layer_alone": {"room_above_the_roomiest_site_Å": 2.4, "work_function_eV": 3.4, "dipole_e_Å": 1.52}, "binding": {"value": {"quantity": "adsorption energy of the whole precursor, which is negative where it binds", "eV": {"r²SCAN+rVV10": -0.68, "optB88-vdW": -0.82, "rev-vdW-DF2": -0.58}, "agreement": "The slab's 3 methods with dispersion agree on the sign, and span 0.24 eV, or 35% of r²SCAN+rVV10's value."}, "held_by": "no bond or hydrogen bond, going by distances", "shortest_distances_Å": {"its H to an inhibitor's H": 2.2}, "height_of_its_Hf_above_the_undisturbed_layer's_highest_heavy_atom_Å": 3.4, "bader_charge_of_the_bound_molecule_e": 0.0}, "reactions": [{"sort": "scission of its Hf–C₅H₅ bond", "equation": "HfCp₂Me₂ → Hf(C₅H₅)Me₂* + C₅H₅*"}, {"sort": "scission of one of its C–H bonds", "equation": "HfCp₂Me₂ → C₁₂H₁₅Hf* + H*, by C–H scission", "outcome": "DFT converged a saddle, which in the learned potential leads from the whole precursor to the products.", "doubts": ["Some of these results are doubtful; see the notes after them."], "values": [{"quantity": "energy of the saddle, from the layer and the gas apart", "eV": {"r²SCAN+rVV10": 2.12, "optB88-vdW": 2.14, "rev-vdW-DF2": 2.34}, "agreement": "The slab's 3 methods with dispersion agree on the sign, and span 0.22 eV, or 10% of r²SCAN+rVV10's value."}, {"quantity": "barrier, from the bound precursor to the saddle", "eV": {"r²SCAN+rVV10": 2.8, "optB88-vdW": 2.96, "rev-vdW-DF2": 2.92}, "agreement": "The slab's 3 methods with dispersion span 0.16 eV, or 6% of r²SCAN+rVV10's value."}, {"quantity": "that top less the same reaction's on the clean face, each from its own reactants apart, in its own cell and at its own best site, which needn't be the same one", "eV": {"r²SCAN+rVV10": 3.51, "optB88-vdW": 3.11, "rev-vdW-DF2": 3.37}, "agreement": "The slab's 3 methods with dispersion agree on the sign, and span 0.40 eV, or 11% of r²SCAN+rVV10's value."}, {"quantity": "reaction energy with all the products on the surface, from the layer and the gas apart", "eV": {"r²SCAN+rVV10": 1.16, "optB88-vdW": 1.27, "rev-vdW-DF2": 1.44}, "agreement": "The slab's 3 methods with dispersion agree on the sign, and span 0.28 eV, or 24% of r²SCAN+rVV10's value."}], "states": [{"state": "the reaction's top", "energy_eV": 2.12, "lengths_Å": {"C177–H182": 1.49, "H182–Ru80": 1.65, "C177–Ru80": 2.13}, "height_of_its_Hf_above_the_undisturbed_layer's_highest_heavy_atom_Å": 1.6, "bonded_neighbours_Å": {"Ru80": "H182 1.65, C177 2.13, 9 Ru at 2.58 to 2.79", "C177": "C178 1.42, C181 1.45, Ru80 2.13, Ru100 2.52", "H182": "Ru80 1.65"}, "bader_charges_e": {"Ru80": 0.11, "C177": -0.27, "H182": 0.01}, "work_function_eV": 3.09, "dipole_e_Å": 1.79}, {"state": "the products on the surface", "energy_eV": 1.16, "lengths_Å": {"C177–H182": 6.74, "H182–Ru80": 5.73, "C177–Ru80": 2.07}, "height_of_its_Hf_above_the_undisturbed_layer's_highest_heavy_atom_Å": 1.6, "bonded_neighbours_Å": {"Ru80": "C177 2.07, 9 Ru at 2.55 to 2.81", "C177": "C178 1.42, C181 1.45, Ru80 2.07, Ru100 2.37", "H182": "Ru90 1.84, Ru89 1.88, Ru94 1.88"}, "bader_charges_e": {"Ru80": 0.18, "C177": -0.31, "H182": -0.27}, "work_function_eV": 3.14, "dipole_e_Å": 1.75}], "positions_Å": {"the reaction's top": "Ru80 1.38 0.73 12.33; Ru100 2.71 -1.54 12.32; Hf176 2.26 -0.28 18.16; C177 1.75 -0.19 14.21; C178 2.88 -0.72 14.89; C179 2.48 -1.37 16.10; C180 1.04 -1.25 16.15; C181 0.62 -0.50 15.06; H182 2.23 1.13 13.69; H183 3.91 -0.58 14.60; H184 3.02 -2.22 16.51; H185 0.38 -1.77 16.83; H186 -0.39 -0.17 14.86; C187 4.61 -1.01 18.60; C188 4.63 0.39 18.43; C189 3.94 0.98 19.53; C190 3.48 -0.07 20.35; C191 3.89 -1.30 19.78; H192 5.05 -1.73 17.93; H193 5.10 0.92 17.62; H194 3.78 2.03 19.69; H195 2.88 0.04 21.24; H196 3.66 -2.28 20.17; C197 0.87 -1.58 19.31; H198 1.02 -2.63 19.02; H199 -0.15 -1.31 19.02; H200 0.93 -1.53 20.39; C201 1.18 1.64 18.25; H202 1.69 2.59 18.17; H203 0.66 1.64 19.22; H204 0.40 1.60 17.48"}, "notes_on_the_results": {"doubts": ["The search moved inhibitors by up to 2.2 Å across the face, and the energies include that. No barrier to those moves was calculated, so the layer may block more than this shows."]}}], "not_searched": ["No attack on the inhibitor was searched, since none of the usual sorts suits it and this precursor.", "The clean face's reaction HfCp₂Me₂ → Hf(C₅H₅)₂Me* + Me* wasn't searched here."], "rates": {"celsius": [150, 250, 350], "gas_pressure_Pa": 10, "log10_collisions_with_a_site_per_second": [4.1, 4.1, 4.1], "the_whole_molecule": {"vibrations": "estimated", "entropy_of_adsorption_J_per_mol_K_at_250_C_and_1_bar": -190, "desorption": {"log10_prefactor_per_second_at_250_C": 17.8, "arrhenius_activation_energy_eV_at_250_C": {"r²SCAN+rVV10": 0.57, "optB88-vdW": 0.7}, "log10_rate_constant_per_second": {"r²SCAN+rVV10": [11.0, 12.3, "at once"], "rev-vdW-DF2": [12.2, "at once", "at once"], "optB88-vdW": [9.4, 11.0, 12.1], "spread": [2.8, null, null]}}, "log10_share_of_sites_taken_if_it_did_not_react": {"r²SCAN+rVV10": [-6.8, -8.2, -9.1], "rev-vdW-DF2": [-8.1, -9.2, -10.0], "optB88-vdW": [-5.3, -6.9, -8.0], "spread": [2.8, 2.3, 2.0]}}, "reactions": [{"equation": "HfCp₂Me₂ → Hf(C₅H₅)Me₂* + C₅H₅*"}, {"equation": "HfCp₂Me₂ → C₁₂H₁₅Hf* + H*, by C–H scission", "note": "By r²SCAN+rVV10 at 150 °C its H could return within a second, so its rate holds only if that H is carried off.", "vibrations": "estimated", "over_its_transition_state_from_the_bound_molecule": {"log10_prefactor_per_second_at_250_C": 12.1, "arrhenius_activation_energy_eV_at_250_C": {"r²SCAN+rVV10": 2.62, "rev-vdW-DF2": 2.73, "optB88-vdW": 2.77}, "log10_rate_constant_per_second": {"r²SCAN+rVV10": [-19.1, -13.1, -9.1], "rev-vdW-DF2": [-20.4, -14.2, -10.0], "optB88-vdW": [-20.9, -14.6, -10.3], "spread": [1.8, 1.5, 1.2]}}, "log10_reverse_rate_constant_per_second": {"r²SCAN+rVV10": [1.6, 3.7, 5.2], "rev-vdW-DF2": [2.3, 4.3, 5.6], "optB88-vdW": [2.6, 4.6, 5.9], "spread": [1.0, 0.9, 0.7]}, "log10_chance_that_a_colliding_molecule_reacts_before_it_leaves": {"r²SCAN+rVV10": [-30.1, -25.4, -22.3], "rev-vdW-DF2": [-32.7, -27.6, -24.0], "optB88-vdW": [-30.3, -25.7, -22.4], "spread": [2.6, 2.2, 1.7]}, "log10_rate_per_site_per_second_if_it_were_the_only_reaction": {"r²SCAN+rVV10": [-25.9, -21.3, -18.2], "rev-vdW-DF2": [-28.5, -23.5, -20.0], "optB88-vdW": [-26.2, -21.6, -18.4], "spread": [2.6, 2.2, 1.8]}}]}}, "on_the_layer_with_one_molecule_missing": {"the_layer_alone": {"room_above_the_roomiest_site_Å": 2.9, "work_function_eV": 3.57, "dipole_e_Å": 1.39}, "binding": {"value": {"quantity": "adsorption energy of the whole precursor, which is negative where it binds", "eV": {"r²SCAN+rVV10": -0.6, "optB88-vdW": -0.73, "rev-vdW-DF2": -0.51}, "agreement": "The slab's 3 methods with dispersion agree on the sign, and span 0.22 eV, or 37% of r²SCAN+rVV10's value."}, "held_by": "no bond or hydrogen bond, going by distances", "shortest_distances_Å": {"its Hf to an inhibitor's H": 3.41}, "height_of_its_Hf_above_the_undisturbed_layer's_highest_heavy_atom_Å": 3.2, "bader_charge_of_the_bound_molecule_e": 0.0}, "reactions": [{"sort": "scission of its Hf–C₅H₅ bond", "equation": "HfCp₂Me₂ → Hf(C₅H₅)Me₂* + C₅H₅*", "outcome": "Its products didn't keep their bonds as DFT relaxed them."}, {"sort": "scission of one of its C–H bonds", "equation": "HfCp₂Me₂ → C₁₂H₁₅Hf* + H*, by C–H scission"}], "not_searched": ["No attack on the inhibitor was searched, since none of the usual sorts suits it and this precursor.", "The clean face's reaction HfCp₂Me₂ → Hf(C₅H₅)₂Me* + Me* wasn't searched here."], "rates": {"celsius": [150, 250, 350], "gas_pressure_Pa": 10, "log10_collisions_with_a_site_per_second": [4.1, 4.1, 4.1], "the_whole_molecule": {"vibrations": "estimated", "entropy_of_adsorption_J_per_mol_K_at_250_C_and_1_bar": -190, "desorption": {"log10_rate_constant_per_second": {"r²SCAN+rVV10": [11.9, "at once", "at once"], "rev-vdW-DF2": ["at once", "at once", "at once"], "optB88-vdW": [10.4, 11.9, 12.8]}}, "log10_share_of_sites_taken_if_it_did_not_react": {"r²SCAN+rVV10": [-7.8, -9.0, -9.7], "rev-vdW-DF2": [-8.9, -9.9, -10.5], "optB88-vdW": [-6.3, -7.8, -8.7], "spread": [2.6, 2.1, 1.8]}}, "reactions": [{"equation": "HfCp₂Me₂ → C₁₂H₁₅Hf* + H*, by C–H scission"}]}}, "run_times": ["annealing of the layer with the learned potential PET-MAD and D3(BJ), 2 runs (160 to 175 atoms): 296 to 1,172 s each on 16 vCPUs (AMD EPYC, Intel Xeon).", "search for the precursor's poses on the layer with the learned potential PET-MAD and D3(BJ), 2 runs (189 to 204 atoms): 1,024 to 1,253 s each on 16 vCPUs (AMD EPYC).", "search for the precursor's reaction in the layer with the learned potential PET-MAD and D3(BJ), 4 runs (189 to 204 atoms): 2,627 to 5,359 s each on 16 vCPUs (AMD EPYC, Intel Xeon).", "r²SCAN+rVV10 relaxation of a molecule in the DFT code, with the learned potential PET-MAD choosing the steps (29 atoms): 40 s on 16 vCPUs (AMD EPYC).", "r²SCAN+rVV10 single point of a molecule in the DFT code, with a search for lower electronic states (29 atoms): 32 s on 16 vCPUs (AMD EPYC).", "r²SCAN+rVV10 relaxation, with the learned potential PET-MAD choosing the steps, 13 runs (160 to 204 atoms): 67 to 3,163 s each on 16 vCPUs (AMD EPYC, Intel Xeon).", "anneals by molecular dynamics, and relaxations with a learned potential, and not DFT, 6 runs (189 to 204 atoms): 123 to 184 s each on one shared H100.", "r²SCAN+rVV10 single point, with a search for lower electronic states, 9 runs (160 to 204 atoms): 1,712 to 6,745 s each on 16 vCPUs (AMD EPYC, Intel Xeon).", "r²SCAN+rVV10 held relaxation, with the learned potential PET-MAD choosing the steps (204 atoms): 578 s on 16 vCPUs (Intel Xeon).", "r²SCAN+rVV10 search for a saddle in the DFT code, with the learned potential PET-MAD choosing the steps, 4 runs (189 to 204 atoms): 618 to 1,427 s each on 16 vCPUs (AMD EPYC, Intel Xeon).", "rev-vdW-DF2 single point, with a search for lower electronic states, 9 runs (160 to 204 atoms): 833 to 3,745 s each on 16 vCPUs (AMD EPYC, Intel Xeon).", "optB88-vdW single point, with a search for lower electronic states, 9 runs (160 to 204 atoms): 784 to 2,954 s each on 16 vCPUs (AMD EPYC, Intel Xeon).", "rev-vdW-DF2 single point of a molecule in the DFT code, with a search for lower electronic states (29 atoms): 27 s on 16 vCPUs (AMD EPYC).", "optB88-vdW single point of a molecule in the DFT code, with a search for lower electronic states (29 atoms): 31 s on 16 vCPUs (AMD EPYC)."]}